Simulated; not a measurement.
{"formula": "Ca3In2Ge3O12", "space_group": "Ia-3d", "property": "effective masses", "method": {"name": "r²SCAN without spin–orbit coupling or phonons, as the bare bands' conductivity masses, averaged over each edge's carriers at 300 K", "program": "The DFT code and BoltzTraP2 26.3.1", "known_error": "We have no test on bands as narrow as its holes', whose masses depend strongly on the functional, and whose real carriers often hop as small polarons, while in our tests the electrons' masses of 12 semiconductors were 8% off HSE06's."}, "notes": ["The distance to the next band is the least at one k-point, among the states within 0.1 eV of the edge.", "The remaining notes are on the crystal's structure and ground state.", "The gap in r²SCAN is typically 20 to 30% too narrow, by our tests."], "structure": {"cell": {"a": 12.602}, "sites": [["Ca", "24c", 0.125, 0, 0.25], ["In", "16a", 0, 0, 0], ["Ge", "24d", 0.375, 0, 0.25], ["O", "96h", 0.0349, 0.0552, 0.6578]], "relaxed_in": "r²SCAN", "starting_structure": "a calculated one from the Materials Project"}, "values": {"electron_mass_mₑ": 0.36, "electron_density_of_states_mass_mₑ": 0.35, "effective_density_of_conduction_states_at_300_K_per_cm3": 5.2e+18, "conduction_bottom_at": "Γ", "distance_to_the_next_conduction_band_eV": 2.14, "hole_mass_mₑ": 7.3, "hole_density_of_states_mass_mₑ": 10, "effective_density_of_valence_states_at_300_K_per_cm3": 8.3e+20, "valence_top_at": "Γ", "distance_to_the_next_valence_band_eV": 0.0}, "ground_state": {"method": "r²SCAN", "program": "dft", "energy_above_hull_meV_per_atom": 0, "magnetic_order": "none"}, "notes_on_the_results": {"notes": ["Three bands meet at the valence top, to within 5 meV."]}, "run_times": {"this_property": ["r²SCAN single point with band energies, 7 runs (80 atoms, 3×3×3 k-mesh): from 15 s (bands at 8 k-points) to 8.2 min (bands at 320 k-points) on 16 vCPUs, summing to 19 min.", "BoltzTraP2, band interpolation and Boltzmann transport (80 atoms, 25 bands, 118 irreducible k-points): 6 s on 4 vCPUs (AMD EPYC).", "Together these used 5.0 vCPU-hours."]}}